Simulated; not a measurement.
{"series": "Ag in place of Cu at the interfaces of CuAl2 (θ phase)", "what_changes": "the other material or the faces that meet", "about": "These values are gathered from the members' own records, and the series may have further members that aren't given here. A pair of members is compared in the methods that have both. The methods disagree on it if two put it in opposite orders, each by more than any stated margin, and it's otherwise too close to tell if one is within that margin. Signs are counted likewise. A percentage is null where the mean size is within the margin. Agreement between methods doesn't show that they're right.", "quantities": [{"quantity": "segregation energy, in eV: the guest's lowest form at the interface less its lowest in the bulk, so negative where it's bound", "methods_and_checks": [{"for": ["coincidence interface of Al-terminated θ-CuAl2(001) with two sheets of graphene"], "about": "r²SCAN+rVV10 relaxations, from a learned potential's search, with the other methods as single points on those structures, scaled to their own lattices. They're at 0 K, with one guest in a small periodic cell. A guest is kept to its named sort of site, in the bulk too, though it may prefer another. In our tests on 6 cases at interfaces, twice the area moved the lowest segregation energy by 0.04 eV on average (8% of the mean size, and at most 0.11 eV), and the change in the work of separation by 0.07 eV on average (8% of the mean size, and at most 0.18 eV). Harder searches on other potentials found a form over 0.05 eV lower, in the bulk or at the interface, in none of 20 random cases, and on the faces in 4 of 20. None of those tests had a compound wire or SiO2. Too few measurements could be compared to pass or fail our segregation energies at interfaces. Against the only one, a loosely measured enthalpy at Al's interface with Al₂O₃, r²SCAN bound the guest too weakly, by 57% of the measured size."}, {"for": ["coincidence interface of Al-terminated θ-CuAl2(001) with TiN(001)"], "about": "r²SCAN relaxations, from a learned potential's search, with the other methods as single points on those structures, scaled to their own lattices. They're at 0 K, with one guest in a small periodic cell. A guest is kept to its named sort of site, in the bulk too, though it may prefer another. In our tests on 6 cases at interfaces, twice the area moved the lowest segregation energy by 0.04 eV on average (8% of the mean size, and at most 0.11 eV), and the change in the work of separation by 0.07 eV on average (8% of the mean size, and at most 0.18 eV). Harder searches on other potentials found a form over 0.05 eV lower, in the bulk or at the interface, in none of 20 random cases, and on the faces in 4 of 20. None of those tests had a compound wire or SiO2. Too few measurements could be compared to pass or fail our segregation energies at interfaces. Against the only one, a loosely measured enthalpy at Al's interface with Al₂O₃, r²SCAN bound the guest too weakly, by 57% of the measured size."}], "members": [{"member": "coincidence interface of Al-terminated θ-CuAl2(001) with two sheets of graphene", "note": "In RPBE+D4, at the interface, the program questioned a state or an energy (dispersion_reference_change).", "r²SCAN+rVV10": -0.43, "rev-vdW-DF2": -0.34, "RPBE+D4": -0.49}, {"member": "coincidence interface of Al-terminated θ-CuAl2(001) with TiN(001)", "r²SCAN": -0.25, "PBEsol": -0.22, "RPBE": -0.2}]}, {"quantity": "change in the ideal work of separation, in eV for each guest, when the interface is parted into two free faces, with the guest on the face of the wire", "methods_and_checks": [{"for": ["coincidence interface of Al-terminated θ-CuAl2(001) with two sheets of graphene"], "about": "r²SCAN+rVV10 relaxations, from a learned potential's search, with the other methods as single points on those structures, scaled to their own lattices. They're at 0 K, with one guest in a small periodic cell. A guest is kept to its named sort of site, in the bulk too, though it may prefer another. In our tests on 6 cases at interfaces, twice the area moved the lowest segregation energy by 0.04 eV on average (8% of the mean size, and at most 0.11 eV), and the change in the work of separation by 0.07 eV on average (8% of the mean size, and at most 0.18 eV). Harder searches on other potentials found a form over 0.05 eV lower, in the bulk or at the interface, in none of 20 random cases, and on the faces in 4 of 20. None of those tests had a compound wire or SiO2. This sort missed its lab check, of the sign of a guest's effect on adhesion. With the guest in the lowest form that counted on either face, r²SCAN (in some cases r²SCAN+rVV10) had the right sign in 12 of 13 cases where it lowers a measured adhesion, and in 6 of 11 where it raises one (3 of 11 before we found values on oxides' faces unsound, and stopped counting them). With the guest kept on the wire's face those were 9 of 13 and 9 of 11. Most of the measurements are loose, and a bare face can be far more reactive than a real one."}, {"for": ["coincidence interface of Al-terminated θ-CuAl2(001) with TiN(001)"], "about": "r²SCAN relaxations, from a learned potential's search, with the other methods as single points on those structures, scaled to their own lattices. They're at 0 K, with one guest in a small periodic cell. A guest is kept to its named sort of site, in the bulk too, though it may prefer another. In our tests on 6 cases at interfaces, twice the area moved the lowest segregation energy by 0.04 eV on average (8% of the mean size, and at most 0.11 eV), and the change in the work of separation by 0.07 eV on average (8% of the mean size, and at most 0.18 eV). Harder searches on other potentials found a form over 0.05 eV lower, in the bulk or at the interface, in none of 20 random cases, and on the faces in 4 of 20. None of those tests had a compound wire or SiO2. This sort missed its lab check, of the sign of a guest's effect on adhesion. With the guest in the lowest form that counted on either face, r²SCAN (in some cases r²SCAN+rVV10) had the right sign in 12 of 13 cases where it lowers a measured adhesion, and in 6 of 11 where it raises one (3 of 11 before we found values on oxides' faces unsound, and stopped counting them). With the guest kept on the wire's face those were 9 of 13 and 9 of 11. Most of the measurements are loose, and a bare face can be far more reactive than a real one."}], "members": [{"member": "coincidence interface of Al-terminated θ-CuAl2(001) with two sheets of graphene", "note": "In RPBE+D4, at the interface, the program questioned a state or an energy (dispersion_reference_change). In RPBE+D4, on the faces, the program questioned a state or an energy (dispersion_reference_change).", "r²SCAN+rVV10": 0.04, "rev-vdW-DF2": 0.04, "RPBE+D4": 0.11}, {"member": "coincidence interface of Al-terminated θ-CuAl2(001) with TiN(001)", "r²SCAN": -0.19, "PBEsol": -0.13, "RPBE": -0.18}]}]}